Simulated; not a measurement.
{"formula": "Li4MnU3Se8", "space_group": "R-3m", "property": "orbital make-up of the electronic states", "method": {"name": "r²SCAN, with Löwdin's projections of the states", "program": "our DFT code", "known_error": "In our tests on 61 crystals, our DFT code and VASP agreed within 0.05 eV on a centre and 1 point on a share nine times in ten, but another choice of orbitals often changes a share by 10 to 60% of itself, and typically moves a centre by 0.1 eV, or by 0.3 for an early metal's d and 0.7 for a metal's p."}, "notes": ["Our DFT code projects the states on free atoms' orbitals, made orthogonal by Löwdin's method, and our own script averages over energy, so counts and shares are approximate.", "A shell's centre is the mean energy of the middle 80% of its filled states, over all its element's atoms, and its marks are the means around their 10% and 90% points. Its count includes its share of the bonds, so a formally empty shell has one too.", "Energies are from the Fermi level, and states are counted down to −12 eV, or −17 for U 6d and Se 4p. A shell may have gaps between its marks, so its centre is a mean and needn't be a level. Weight in a distant band can pull a mark far out, and the centre too.", "In reality the 5f states of U are much changed by spin–orbit coupling and by correlation, which are left out, so their figures are only a rough guide.", "Densities of states are of both spins, and are converged to about 5%, except beside narrow peaks and in dips. Those at the Fermi level are averaged over about 0.1 eV, so beside a steep edge they take in its tail.", "The rest of the states lies in shells that aren't named, such as most elements' outer s, or in no orbital, as between the atoms. Most metals' empty p shells aren't projected on, so their neighbours' counts and shares take in part of that weight.", "The d shell of U is wide enough to take in part of the neighbours' states, so its weight in the filled states and at the Fermi level can be too high.", "These states are calculated without spin–orbit coupling, which would split Se 4p.", "The remaining notes are on the crystal's structure and ground state.", "A partly filled 5f shell has several states in r²SCAN, and a calculation can end in one that is up to 0.1 eV per atom above the lowest, with another gap and another ranking of the magnetic orders.", "The ground state's moments on uranium are the spins alone, without the orbital moments that spin–orbit coupling brings. The real moments on uranium, and their order, may be quite different, or they may vanish.", "r²SCAN puts the filled 5f levels of uranium too high and the empty ones too low, which can close a gap, and then makes its magnetic order unreliable.", "Without a U, r²SCAN can turn an insulating sulfide or selenide with moments into a metal, as r²SCAN did GaV₄S₈ in our tests, though most such metals had no gap in HSE06 either.", "r²SCAN can give a metal moments that are too large, or that the real one lacks, and can choose the wrong order."], "caution": "The crystal's structure or ground state is in some doubt; see the notes after the results.", "structure": {"cell": {"a": 8.138, "c": 19.512}, "sites": [["Li", "3a", 0, 0, 0], ["Li", "9e", 0.5, 0, 0], ["Mn", "3b", 0, 0, 0.5], ["U", "9d", 0.5, 0, 0.5], ["Se", "6c", 0, 0, 0.2532], ["Se", "18h", 0.1617, 0.8383, 0.5834]], "relaxed_in": "r²SCAN", "starting_structure": "a calculated one from the Alexandria database"}, "values": {"filled_shells": {"Mn 3d": {"electrons_per_atom": 5.3, "centre_eV": -3.95, "lower_mark_eV": -4.8, "upper_mark_eV": -2.2}, "U 6d": {"electrons_per_atom": 2.2, "centre_eV": null, "lower_mark_eV": null, "upper_mark_eV": -2.0}, "U 5f": {"electrons_per_atom": 3.0, "centre_eV": -0.83, "lower_mark_eV": -2.8, "upper_mark_eV": -0.3}, "Se 4p": {"electrons_per_atom": 4.7, "centre_eV": -3.41, "lower_mark_eV": -4.8, "upper_mark_eV": -2.2}}, "states_at_the_fermi_level_per_eV_per_atom": 0.19, "mean_states_per_eV_per_atom_in_ranges_from_the_fermi_level": {"−1.5 to 0 eV": 0.37, "−0.3 to 0 eV": 0.24, "0 to 0.3 eV": 0.19, "0 to 1.5 eV": 0.58}, "shares_at_the_fermi_level_percent": {"U 5f": 67, "U 6d": 15, "Se 4p": 14, "Mn 3d": 2, "the rest": 3}, "states_at_the_fermi_level_per_eV_per_atom_of_its_element": {"Mn 3d": 0.047, "U 6d": 0.15, "U 5f": 0.68, "Se 4p": 0.052}}, "ground_state": {"method": "r²SCAN", "program": "our DFT code", "energy_above_hull_meV_per_atom": 8, "magnetic_order": "ferrimagnetic", "kind_of_order_is_decided_in_this_method": false}, "notes_on_the_results": {"notes": ["Part of U 6d lies far down, among the s bands, which pull its lower mark down to −13.4 eV, and can pull its centre too, which comes out at −4.86 eV, so neither is given as a value.", "Within 1.5 eV of the Fermi level the density of states, per eV and atom and averaged over about 0.1 eV, is highest (1.28) at the upper end of that range. Unaveraged, it is under 0.002, as in a gap or a very light band, from about −1.03 to −0.83 eV.", "The remaining notes are on the crystal's structure and ground state.", "The magnetic order is undecided, since the lowest states are too close to rank with confidence.", "The Mn ions lie on a symmetry axis and, by a rough count from the net moment, may have their d level partly filled, and no run started from a Jahn–Teller distortion that alternates from ion to ion. So r²SCAN could have missed a gap that needs such a distortion, or an order of the orbitals or charges."]}, "run_times": {"this_property": ["Our DFT code, r²SCAN single point with density of states (16 atoms, 6×6×6 k-mesh, 10×10×10 k-mesh for the density of states, spin-polarised): 3.7 min on 16 vCPUs (Intel Xeon)."]}}